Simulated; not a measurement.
{"formula": "PbCd4O5", "space_group": "I4/m", "property": "refractive index and optical absorption", "method": {"name": "r²SCAN with spin–orbit coupling, by independent particles, with the shift that would give HSE06's gap without the coupling, and without excitons, local fields or phonons", "program": "dft", "known_error": "In our tests it missed 15 measured gaps of compounds of Tl, Pb or Bi by 0.4 eV on average, mostly too low, and eight refractive indices were 4% too high."}, "notes": ["Each transition is smeared by 0.1 eV, which limits how well an onset is placed.", "The onsets share the error of HSE06's gap. In our tests on 31 oxides and halides of Zn, Cd, Ga, In, Ge, Sn or Sb, HSE06's gap was nearly always narrower than the measured one, by 0.55 eV on average.", "The remaining notes are on the crystal's structure and ground state.", "The gap of an oxide of Zn, Cd, In or tetravalent Sn in r²SCAN is often half the real one."], "structure": {"cell": {"a": 7.555, "c": 4.882}, "sites": [["Pb", "2a", 0, 0, 0], ["Cd", "8h", 0.1976, 0.3969, 0], ["O", "2b", 0, 0, 0.5], ["O", "8h", 0.1128, 0.6842, 0]], "relaxed_in": "r²SCAN", "starting_structure": "a calculated one from the Alexandria database"}, "values": {"refractive_index_at_long_wavelengths": 2.53, "electronic_permittivity": 6.39, "refractive_index_at_589_nm": 2.96, "refractive_index_at_589_nm_by_polarisation": {"across c": 2.8, "along c": 3.26}, "birefringence_at_long_wavelengths": 0.082, "birefringence_at_589_nm": 0.462, "abbe_number": null, "onset_of_direct_absorption_at_1_per_μm_eV": 2.33, "onset_above_band_gap_eV": 0.86, "onset_of_direct_absorption_at_10_per_μm_eV": 2.33, "direct_absorption_at_589_nm_per_μm": 0, "efficiency_of_an_ideal_solar_cell_0.5_μm_thick_by_direct_absorption_percent": 8.9}, "ground_state": {"method": "r²SCAN", "program": "dft", "energy_above_hull_meV_per_atom": 76, "magnetic_order": "none"}, "notes_on_the_results": {"notes": ["Every transition is moved up by 0.52 eV, which without the coupling would make the least direct gap 2.66 eV, as in HSE06. The coupling narrows r²SCAN's least direct gap by 0.33 eV, to 1.81 eV, which the shift makes 2.33 eV. It narrows r²SCAN's band gap by 0.02 eV, and the same change turns the 1.49 eV in HSE06 into 1.47 eV.", "Up to 9 eV, the mean ε₂, smoothed by 0.1 eV, has peaks of 3.9 at 2.5 eV, 7.0 at 3.2 eV and 8.0 at 4.2 eV.", "The mean index rises by 0.0447 from 656 to 486 nm, for an Abbe number of 44.0, which doesn't count, since the crystal absorbs at or near those wavelengths.", "Sunlight (AM1.5G) offers 29.9 mA/cm² above the band gap of 1.47 eV, of which a film 500 nm thick on a mirror, with no reflection at its front, absorbs 8.5 by direct transitions. With only the radiative loss of a perfect absorber with that gap, a film's efficiency would be 8.9%. With so indirect a gap a real film also absorbs with a phonon's help, as silicon does, and could be far more efficient.", "Without the coupling, by the same functional and shift, absorption would reach 1 per μm at 2.66 eV, which is 1.17 eV above its band gap of 1.49 eV; the index at 589 nm would be 2.75; a film's efficiency would be 4.6%."]}, "run_times": {"this_property": ["r²SCAN single point (10 atoms, 81 k-points): 10 s on 4 vCPUs (Intel Xeon).", "HSE06 single point with band energies (10 atoms, 6×6×6 k-mesh, bands at 2 k-points): 42 s on 16 vCPUs (Intel Xeon).", "r²SCAN+SOC single point with band energies (10 atoms, 108 k-points, with a search for the band edges over many further k-points): 9 s on 16 vCPUs (Intel Xeon).", "r²SCAN+SOC single point with independent-particle optics (10 atoms, 7×7×7 k-mesh, 21×21×21 k-mesh for the optics, 186 bands): 16 min on 16 vCPUs (Intel Xeon).", "r²SCAN single point with independent-particle optics (10 atoms, 7×7×7 k-mesh, 21×21×21 k-mesh for the optics, 93 bands): 65 s on 16 vCPUs (Intel Xeon).", "r²SCAN single point with independent-particle optics (10 atoms, 256 k-points, 128-point k-mesh for the optics, 93 bands, k·p interpolation between the k-points): 65 s on 4 vCPUs (Intel Xeon).", "Together these used 4.8 vCPU-hours."]}}